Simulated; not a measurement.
{"case": "B in place of Ge or Si at the interface of Ge on Si(111)", "method": "The results below are calculated by density functional theory, and not measured. Each follows the name of its functional. The learned potential PET-MAD relaxed 171 starting structures. From its lowest and displacements of the best, r²SCAN in our DFT code (PAW, 500 eV, Gaussian smearing of 0.1 eV) relaxed 20 to 0.02 eV/Å on a shifted 3×3 k-mesh, and gave the listed sites' values on 9×9. The cell keeps the clean superlattice's size. HSE06, also in our DFT code, ran on the whole cell at r²SCAN's structures. Its value is its difference from r²SCAN on 3×3, added to r²SCAN's. Taking that on 2×2 instead moves the energies and shifts that are given by up to 0.01 eV. Band edges are the bulk crystal's in the same functional, placed in the cell by the potential at its atoms. A site has spin only where a moment is given. Nothing has spin–orbit coupling.", "check_against_measurements": "Eight partition energies, of B, P and As between Si or Ge and SiGe and of Be and Zn at junctions on GaAs and InP, were compared with values worked out from measured concentrations, after scaling to the measured alloy where that differed. r²SCAN had the preferred side right in all eight and missed them by 0.05 eV (root mean square), and HSE06 by 0.07 eV, against 0.12 eV for guessing no preference. Arsenic was tested only against Ge, and the values on Si are means over two ordered alloys, of which that with 25% Ge gave P no preference. No measurement tested the segregation energies to the interface itself, the shifts, the offsets, any interstitial, any other dopant or host, or any other sort of junction.", "numerical_checks": "In 13 cases at such junctions, r²SCAN single points in VASP came within 0.02 eV of our DFT code's for one segregation energy each and any shift, and a finer k-mesh moved those by up to 0.02 eV. A longer search found no lower site for that energy. In eight more, with Li, Na, Cu, Br, Tl, Pb, Sc and Cd, r²SCAN in VASP came within 0.03 eV.", "limits": "This is one ordered interface at 0 K, with one dopant atom in each cell. It has no steps, dislocations, vacancies, clusters or second phases, which can dominate a real sample, and nothing tests whether so much of the dopant would dissolve.", "interface": "Calculated figures here are r²SCAN's, unless another method is named. The cell is a coherent (111) superlattice of 28 Å of Si and 30 Å of Ge, in the diamond structure, at r²SCAN's lattice constant of Si (a = 5.444 Å). The Ge is compressed by 4.1% in the plane. The interfaces lie between bilayers. In r²SCAN the clean cell has a gap of only 0.11 eV on a k-mesh through Γ, so a small shift of the bands can move charge between the layers. The atoms and the period were relaxed in r²SCAN from the ideal lattice's sites. No intermixed or stepped interface was tried, and there are no dislocations.", "definitions": "The segregation energy is that of the cell with B on the lowest site found at the interface, less that with it on the lowest found in one side's interior, both in place of Ge or Si. It is negative where the dopant prefers the interface, which reaches from about 4.5 Å under the boundary to 3.3 Å over it. The boundary is the height at which Si, below, meets Ge. The energies in sites count from that lowest site at the interface. Every cell is neutral and has one dopant, so in an interior too the dopants form a sheet. Its carriers can pass to the other side, 1 to 2 nm away, so that reference isn't a bulk crystal's at a set Fermi level. The shift is the rise that the dopant gives to the bands of Ge against those of Si, from the electrostatic potential at each side's deep atoms, followed along its slope to the boundary. Only one of the cell's two interfaces is doped. An offset is the edge of Ge less that of Si. B was also tried as an interstitial, with DFT only where the potential put that near the lowest. Sites that replace different atoms are compared at the chemical potentials that the crystals Si and Ge set.", "warnings": ["There is no value at a lower density, so how far the results are from a lone dopant's is untested."], "dopant_density_in_1e14_per_cm2": 1.95, "segregation_energy_eV": {"from the interior of Si": {"r2SCAN": -0.48, "HSE06": -0.55}, "from the interior of Ge": {"r2SCAN": 0.11, "HSE06": 0.12}}, "band_offset_shift_eV": {"r2SCAN": null, "HSE06": null}, "lowest_site_at_the_interface": {"relaxed_in": "r2SCAN", "place": "the first atomic layer of Ge", "sort": "in place of Ge", "height_over_the_boundary_A": 1.2, "neighbours": "1 Si at 2.07 Å and 3 Ge at 2.12 to 2.14 Å", "replaces_atom": 73}, "partition_energy_eV": {"inside Ge less inside Si": {"r2SCAN": -0.59, "HSE06": -0.68}}, "band_offsets_eV": {"r2SCAN": {"clean": {"valence": 0.84, "conduction": 0.27}}, "HSE06": {"clean": {"valence": 0.95, "conduction": 0.35}}}, "sites": [{"relaxed_in": "r2SCAN", "place": "the interior of Si", "sort": "in place of Si", "height_over_the_boundary_A": -14.6, "neighbours": "4 Si at 2.06 to 2.13 Å", "replaces_atom": 33, "counts_as_the_interface": false, "energy_eV": {"r2SCAN": 0.48, "HSE06": 0.55}}, {"relaxed_in": "r2SCAN", "place": "the sixth atomic layer of Si", "sort": "in place of Si", "height_over_the_boundary_A": -8.3, "neighbours": "4 Si at 2.07 to 2.13 Å", "replaces_atom": 49, "counts_as_the_interface": false, "energy_eV": {"r2SCAN": 0.44}}, {"relaxed_in": "r2SCAN", "place": "the third atomic layer of Si", "sort": "in place of Si", "height_over_the_boundary_A": -4.3, "neighbours": "4 Si at 2.06 to 2.13 Å", "replaces_atom": 61, "counts_as_the_interface": true, "energy_eV": {"r2SCAN": 0.36}, "band_offset_shift_eV": {"r2SCAN": null}}, {"relaxed_in": "r2SCAN", "place": "the second atomic layer of Si", "sort": "in place of Si", "height_over_the_boundary_A": -2.0, "neighbours": "4 Si at 2.07 to 2.12 Å", "replaces_atom": 65, "counts_as_the_interface": true, "energy_eV": {"r2SCAN": 0.22}, "band_offset_shift_eV": {"r2SCAN": null}}, {"relaxed_in": "r2SCAN", "place": "the first atomic layer of Si", "sort": "in place of Si", "height_over_the_boundary_A": -1.2, "neighbours": "3 Si at 2.12 Å and 1 Ge at 2.12 Å", "replaces_atom": 69, "counts_as_the_interface": true, "energy_eV": {"r2SCAN": 0.24}, "band_offset_shift_eV": {"r2SCAN": null}}, {"relaxed_in": "r2SCAN", "place": "the first atomic layer of Ge", "sort": "in place of Ge", "height_over_the_boundary_A": 1.2, "neighbours": "1 Si at 2.07 Å and 3 Ge at 2.12 to 2.14 Å", "replaces_atom": 73, "counts_as_the_interface": true, "energy_eV": {"r2SCAN": 0.0, "HSE06": 0.0}, "band_offset_shift_eV": {"r2SCAN": null, "HSE06": null}}, {"relaxed_in": "r2SCAN", "place": "the second atomic layer of Ge", "sort": "in place of Ge", "height_over_the_boundary_A": 2.1, "neighbours": "4 Ge at 2.12 to 2.14 Å", "replaces_atom": 77, "counts_as_the_interface": true, "energy_eV": {"r2SCAN": 0.03, "HSE06": 0.03}, "band_offset_shift_eV": {"r2SCAN": null, "HSE06": null}}, {"relaxed_in": "r2SCAN", "place": "the interior of Ge", "sort": "in place of Ge", "height_over_the_boundary_A": 14.5, "neighbours": "4 Ge at 2.12 to 2.13 Å", "replaces_atom": 105, "counts_as_the_interface": false, "energy_eV": {"r2SCAN": -0.11, "HSE06": -0.12}}], "change_in_an_electrons_potential_energy": {"about": "In r²SCAN, with the dopant on that lowest site: the median over the other atoms in slices of 4 Å, against the deep atoms of Si.", "height_over_the_boundary_A": [-27, -22, -17, -14, -10, -6, -2, 2, 6, 10, 14, 18, 22, 26, 29], "eV": [-0.26, -0.17, -0.08, -0.01, 0.08, 0.24, 0.35, 0.18, -0.01, -0.21, -0.31, -0.35, -0.36, -0.34, -0.31]}, "why_null": ["For r²SCAN's shift, HSE06's shift and a shift in sites: the doped cell has a partly filled band or bent bands, so that the shift depends on where it's read."], "structures": {"about": "Cartesian positions in Å, both relaxed in r²SCAN. The doped one has the lowest site at the interface, and began from PET-MAD's relaxed structure. Atoms count from 1.", "cell": [[7.6995, 0.0, 0.0], [-3.8497, 6.668, 0.0], [0.0, 0.0, 58.1917]], "boundary_z": 27.82, "clean": ["Si 0.001 -0.001 0.702", "Si -1.924 3.333 0.703", "Si 3.851 0.000 0.702", "Si 1.926 3.333 0.702", "Si 0.001 2.222 1.483", "Si -1.924 5.556 1.483", "Si 3.851 2.222 1.483", "Si 1.926 5.556 1.483", "Si 0.001 2.222 3.841", "Si -1.924 5.556 3.841", "Si 3.850 2.222 3.841", "Si 1.925 5.556 3.841", "Si 1.926 1.111 4.627", "Si 0.001 4.445 4.627", "Si 5.775 1.111 4.627", "Si 3.850 4.445 4.627", "Si 1.925 1.111 6.984", "Si 0.000 4.445 6.984", "Si 5.774 1.111 6.983", "Si 3.850 4.445 6.983", "Si 0.000 0.000 7.769", "Si -1.925 3.334 7.769", "Si 3.850 0.000 7.769", "Si 1.925 3.334 7.769", "Si -0.001 0.000 10.125", "Si -1.926 3.334 10.125", "Si 3.849 0.000 10.125", "Si 1.924 3.334 10.125", "Si 0.000 2.223 10.910", "Si -1.925 5.557 10.911", "Si 3.849 2.223 10.911", "Si 1.924 5.557 10.911", "Si -0.001 2.223 13.267", "Si -1.926 5.557 13.267", "Si 3.848 2.223 13.267", "Si 1.924 5.557 13.267", "Si 1.924 1.112 14.052", "Si -0.001 4.446 14.052", "Si 5.774 1.112 14.052", "Si 3.849 4.446 14.052", "Si 1.923 1.112 16.409", "Si -0.002 4.446 16.409", "Si 5.773 1.112 16.409", "Si 3.848 4.446 16.409", "Si -0.001 0.001 17.194", "Si -1.926 3.335 17.194", "Si 3.848 0.001 17.194", "Si 1.923 3.335 17.194", "Si -0.002 0.001 19.551", "Si -1.927 3.335 19.551", "Si 3.848 0.001 19.551", "Si 1.923 3.335 19.551", "Si -0.002 2.224 20.336", "Si -1.927 5.558 20.336", "Si 3.848 2.224 20.336", "Si 1.923 5.558 20.336", "Si -0.003 2.224 22.693", "Si -1.928 5.558 22.693", "Si 3.847 2.224 22.693", "Si 1.922 5.558 22.693", "Si 1.922 1.113 23.478", "Si -0.002 4.447 23.478", "Si 5.772 1.113 23.478", "Si 3.847 4.447 23.478", "Si 1.922 1.113 25.837", "Si -0.003 4.447 25.837", "Si 5.772 1.113 25.837", "Si 3.847 4.447 25.837", "Si -0.003 0.001 26.617", "Si -1.927 3.335 26.617", "Si 3.847 0.002 26.617", "Si 1.922 3.335 26.617", "Ge -0.003 0.001 29.015", "Ge -1.927 3.336 29.015", "Ge 3.847 0.002 29.015", "Ge 1.922 3.335 29.015", "Ge -0.002 2.224 29.899", "Ge -1.927 5.558 29.899", "Ge 3.847 2.224 29.899", "Ge 1.922 5.558 29.899", "Ge -0.003 2.223 32.340", "Ge -1.928 5.557 32.340", "Ge 3.847 2.224 32.340", "Ge 1.922 5.558 32.340", "Ge 1.923 1.112 33.221", "Ge -0.002 4.446 33.221", "Ge 5.772 1.112 33.221", "Ge 3.847 4.446 33.221", "Ge 1.923 1.112 35.664", "Ge -0.002 4.446 35.665", "Ge 5.772 1.112 35.664", "Ge 3.847 4.446 35.664", "Ge -0.002 0.001 36.546", "Ge -1.927 3.335 36.546", "Ge 3.848 0.001 36.546", "Ge 1.923 3.334 36.546", "Ge -0.002 0.001 38.989", "Ge -1.926 3.334 38.990", "Ge 3.848 0.000 38.990", "Ge 1.924 3.334 38.990", "Ge -0.001 2.223 39.871", "Ge -1.926 5.557 39.871", "Ge 3.849 2.223 39.871", "Ge 1.924 5.557 39.871", "Ge -0.001 2.222 42.315", "Ge -1.926 5.557 42.315", "Ge 3.849 2.223 42.315", "Ge 1.924 5.556 42.315", "Ge 1.925 1.111 43.196", "Ge -0.001 4.445 43.196", "Ge 5.774 1.111 43.196", "Ge 3.849 4.445 43.196", "Ge 1.925 1.111 45.640", "Ge 0.000 4.445 45.640", "Ge 5.775 1.111 45.640", "Ge 3.850 4.445 45.640", "Ge 0.000 -0.001 46.521", "Ge -1.925 3.333 46.522", "Ge 3.850 -0.001 46.521", "Ge 1.925 3.334 46.522", "Ge 0.001 -0.001 48.965", "Ge -1.924 3.333 48.965", "Ge 3.850 -0.001 48.965", "Ge 1.925 3.333 48.965", "Ge 0.001 2.222 49.847", "Ge -1.924 5.556 49.847", "Ge 3.851 2.221 49.847", "Ge 1.926 5.556 49.847", "Ge 0.001 2.222 52.290", "Ge -1.924 5.556 52.290", "Ge 3.850 2.222 52.290", "Ge 1.926 5.556 52.290", "Ge 1.926 1.110 53.171", "Ge 0.001 4.444 53.171", "Ge 5.776 1.111 53.171", "Ge 3.851 4.444 53.171", "Ge 1.926 1.111 55.612", "Ge 0.001 4.445 55.612", "Ge 5.775 1.111 55.612", "Ge 3.851 4.445 55.612", "Ge 0.001 -0.001 56.497", "Ge -1.924 3.333 56.497", "Ge 3.851 -0.001 56.497", "Ge 1.926 3.333 56.497"], "doped": ["Si 0.001 0.004 0.716", "Si -1.923 3.338 0.716", "Si 3.851 0.004 0.716", "Si 1.926 3.338 0.716", "Si 0.002 2.226 1.500", "Si -1.923 5.560 1.500", "Si 3.852 2.226 1.500", "Si 1.927 5.560 1.500", "Si 0.002 2.226 3.862", "Si -1.923 5.560 3.862", "Si 3.852 2.226 3.863", "Si 1.927 5.560 3.862", "Si 1.927 1.114 4.651", "Si 0.002 4.448 4.651", "Si 5.777 1.114 4.651", "Si 3.852 4.448 4.651", "Si 1.927 1.114 7.012", "Si 0.002 4.448 7.011", "Si 5.777 1.114 7.012", "Si 3.852 4.448 7.012", "Si 0.003 0.003 7.802", "Si -1.922 3.337 7.800", "Si 3.852 0.002 7.800", "Si 1.927 3.337 7.800", "Si 0.003 0.002 10.163", "Si -1.922 3.337 10.160", "Si 3.852 0.002 10.160", "Si 1.927 3.337 10.160", "Si 0.003 2.226 10.951", "Si -1.921 5.558 10.951", "Si 3.853 2.225 10.948", "Si 1.927 5.559 10.951", "Si 0.002 2.226 13.311", "Si -1.921 5.558 13.311", "Si 3.852 2.225 13.307", "Si 1.926 5.558 13.311", "Si 1.928 1.114 14.097", "Si 0.003 4.447 14.106", "Si 5.777 1.114 14.097", "Si 3.853 4.446 14.097", "Si 1.928 1.114 16.457", "Si 0.003 4.447 16.469", "Si 5.776 1.114 16.457", "Si 3.852 4.446 16.457", "Si 0.003 0.002 17.241", "Si -1.925 3.334 17.252", "Si 3.852 0.006 17.251", "Si 1.931 3.334 17.252", "Si 0.002 0.002 19.598", "Si -1.928 3.333 19.613", "Si 3.852 0.008 19.613", "Si 1.933 3.333 19.614", "Si 0.002 2.223 20.388", "Si -1.924 5.560 20.389", "Si 3.853 2.224 20.429", "Si 1.929 5.560 20.388", "Si 0.002 2.221 22.744", "Si -1.926 5.561 22.745", "Si 3.853 2.224 22.804", "Si 1.930 5.560 22.744", "Si 1.909 1.104 23.560", "Si 0.001 4.447 23.519", "Si 5.794 1.103 23.561", "Si 3.851 4.467 23.560", "Si 1.880 1.087 25.923", "Si 0.002 4.447 25.872", "Si 5.823 1.086 25.925", "Si 3.851 4.501 25.923", "Si 0.000 0.003 26.914", "Si -1.936 3.332 26.635", "Si 3.849 0.015 26.635", "Si 1.934 3.332 26.636", "B 0.004 0.001 28.985", "Ge -1.894 3.351 29.021", "Ge 3.854 -0.032 29.021", "Ge 1.894 3.354 29.021", "Ge -0.007 1.995 29.750", "Ge -2.135 5.681 29.751", "Ge 3.838 2.232 29.852", "Ge 2.123 5.681 29.750", "Ge -0.003 2.195 32.204", "Ge -1.958 5.579 32.204", "Ge 3.847 2.228 32.289", "Ge 1.951 5.579 32.204", "Ge 1.905 1.115 33.164", "Ge -0.009 4.454 33.039", "Ge 5.777 1.114 33.162", "Ge 3.840 4.467 33.164", "Ge 1.917 1.118 35.602", "Ge -0.006 4.453 35.514", "Ge 5.771 1.117 35.600", "Ge 3.844 4.455 35.602", "Ge -0.011 0.010 36.501", "Ge -1.921 3.351 36.471", "Ge 3.839 -0.005 36.471", "Ge 1.900 3.353 36.471", "Ge -0.005 0.007 38.942", "Ge -1.922 3.345 38.920", "Ge 3.845 -0.002 38.920", "Ge 1.911 3.346 38.920", "Ge -0.009 2.234 39.829", "Ge -1.932 5.565 39.828", "Ge 3.840 2.233 39.800", "Ge 1.914 5.566 39.829", "Ge -0.004 2.231 42.274", "Ge -1.928 5.563 42.273", "Ge 3.845 2.230 42.253", "Ge 1.919 5.563 42.274", "Ge 1.921 1.121 43.159", "Ge -0.007 4.454 43.169", "Ge 5.764 1.122 43.159", "Ge 3.843 4.451 43.159", "Ge 1.924 1.118 45.607", "Ge -0.003 4.451 45.614", "Ge 5.769 1.119 45.607", "Ge 3.847 4.450 45.607", "Ge -0.005 0.008 46.495", "Ge -1.931 3.341 46.502", "Ge 3.845 0.008 46.502", "Ge 1.920 3.341 46.501", "Ge -0.002 0.005 48.943", "Ge -1.927 3.339 48.948", "Ge 3.848 0.006 48.948", "Ge 1.924 3.339 48.948", "Ge -0.003 2.228 49.836", "Ge -1.929 5.563 49.836", "Ge 3.847 2.229 49.839", "Ge 1.923 5.563 49.836", "Ge 0.000 2.227 52.283", "Ge -1.925 5.562 52.283", "Ge 3.849 2.227 52.285", "Ge 1.925 5.561 52.283", "Ge 1.924 1.116 53.172", "Ge -0.001 4.451 53.170", "Ge 5.774 1.116 53.172", "Ge 3.849 4.451 53.172", "Ge 1.926 1.115 55.617", "Ge 0.001 4.449 55.616", "Ge 5.775 1.115 55.617", "Ge 3.850 4.450 55.617", "Ge 0.001 0.004 56.507", "Ge -1.924 3.338 56.506", "Ge 3.850 0.004 56.506", "Ge 1.925 3.338 56.506"]}, "notes_on_the_results": {"warnings": ["In r²SCAN B lies lower inside Ge than on any site that was found at the interface."]}, "run_times": ["r²SCAN relaxation in our DFT code, 21 runs (144 atoms): 99 to 497 s each on 16 vCPUs (AMD EPYC).", "search of the dopant's sites with the learned potential PET-MAD (144 atoms): 273 s on 16 vCPUs (Intel Xeon).", "r²SCAN single point in our DFT code, 20 runs (2 to 144 atoms): 4 to 289 s each on 16 vCPUs (AMD EPYC).", "r²SCAN single point in our DFT code, 9 runs (144 atoms): 239 to 548 s each on 32 vCPUs (AMD EPYC, Intel Xeon).", "HSE06 single point in our DFT code (144 atoms): 297 s on 60 vCPUs (Intel Xeon).", "HSE06 single point in our DFT code, 4 runs (144 atoms): 172 to 262 s each on 32 vCPUs (AMD EPYC).", "HSE06 single point in our DFT code, 7 runs (2 to 144 atoms): 5 to 170 s each on 16 vCPUs (AMD EPYC).", "r²SCAN band edges of a bulk crystal in our DFT code, 4 runs (2 atoms): 3 to 5 s each on 16 vCPUs (AMD EPYC).", "HSE06 band edges of a bulk crystal in our DFT code, 2 runs (2 atoms): 6 to 8 s each on 16 vCPUs (AMD EPYC)."]}